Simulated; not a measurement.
{"formula": "BaTcO4Br", "space_group": "C2/m", "property": "relaxed structure and formation energy", "method": {"name": "r²SCAN+rVV10", "program": "dft"}, "notes": ["A learned potential took the relaxation's first steps, and DFT finished it. No distortion of lower symmetry was looked for, except any that an order of spins or orbitals brings, so the crystal may be unstable against one.", "The hull is built from a list of measured and predicted phases of these elements, in the same method. Most of those were relaxed by a learned potential and then loosely by DFT, which in a few left the potential's cell as it was.", "In our tests the cohesive energies of 22 transition metals missed by 0.4 eV per atom on average, and a compound carries its elements' errors in proportion.", "The density takes Tc's mass number as 98.", "A label such as O1 counts that element's sites, in the structure's order.", "The formation energy is relative to bcc Ba, hcp Tc, O₂ molecules and solid Br₂.", "Our list of phases has no other structure of this formula, so none was compared.", "Technetium has no stable isotope, so this crystal is radioactive.", "The gap in r²SCAN+rVV10 is typically 20 to 30% too narrow, by our tests."], "structure": {"cell": {"a": 11.041, "b": 8.033, "c": 7.466, "beta": 102.29}, "sites": [["Ba", "4i", 0.2203, 0, 0.1466], ["Tc", "4i", 0.3706, 0, 0.7485], ["O", "4i", 0.2984, 0, 0.5227], ["O", "4i", 0.4733, 0, 0.236], ["O", "8j", 0.1682, 0.3285, 0.1372], ["Br", "4i", 0.0439, 0, 0.7524]], "relaxed_in": "r²SCAN+rVV10", "before_relaxation": {"source": "a calculated one from the Alexandria database", "space_group": "C2/m", "cell": {"a": 11.337, "b": 8.267, "c": 7.726, "beta": 104.06}, "sites": [["Ba", "4i", 0.2192, 0, 0.1421], ["Tc", "4i", 0.3677, 0, 0.7444], ["O", "4i", 0.3016, 0, 0.5171], ["O", "4i", 0.4755, 0, 0.2234], ["O", "8j", 0.1756, 0.3298, 0.1512], ["Br", "4i", 0.0354, 0, 0.7573]]}}, "values": {"formation_energy_eV_per_atom": -2.058, "energy_above_hull_meV_per_atom": 55, "cohesive_energy_eV_per_atom": 5.17, "band_gap_eV": 1.44, "gap_is_direct": false, "least_direct_gap_eV": 1.54, "density_g_per_cm3": 3.89, "volume_Å3_per_atom": 23.11, "magnetic_order": "none", "dimensions_of_bonding": 3, "is_polar": false, "nearest_neighbours_Å": {"Tc–O": 1.7, "Ba–O": 2.7, "Ba–Br": 3.16}, "neighbours": {"Ba": "6 O at 2.70 to 3.00 Å and 2 Br at 3.16 Å", "Tc": "4 O (2 at 1.70 and 2 at 1.72 Å) [TcO₄ tetrahedron]", "O1": "1 Tc at 1.70 Å and 1 Ba at 2.76 Å", "O2": "1 Tc at 1.70 Å and 1 Ba at 2.73 Å", "O3": "1 Tc at 1.72 Å and 2 Ba at 2.70 and 3.00 Å", "Br": "2 Ba at 3.16 Å (101° apart)"}, "shortest_distances_of_other_pairs_Å": {"Ba–Tc": 3.7}, "lowest_mixture_of_other_formulas": [{"formula": "BaTc2O8", "space_group": "C2/m", "share_of_atoms": 0.786, "formation_energy_eV_per_atom": -1.992, "structure_is_from": "Alexandria"}, {"formula": "BaBr2", "space_group": "Pnma", "share_of_atoms": 0.214, "formation_energy_eV_per_atom": -2.556, "structure_is_from": "the Materials Project"}], "energy_above_that_mixture_meV_per_atom": 55}, "notes_on_the_results": {"notes": ["Through its 6 O and 2 Br, Ba shares edges with 3 Ba and 1 Tc, and corners with 4 Tc. Through its 4 O, Tc shares an edge with 1 Ba, and corners with 4 Ba.", "No moments survive from a start with parallel spins.", "The band gap is indirect, from the zone-boundary point k = (1, 0, 0) to the zone-boundary point k = (0, 0, 0.5). The least direct gap lies at a point near k = (0.54, 0.3, 0.03). Here k is in the reciprocal axes of the conventional cell."], "on_the_method": {"known_error": "On compounds with a large volume per atom in our tests, it missed measured formation enthalpies by 0.06 eV per atom and volumes by 1.7% on average. Its competing phases and elements may have used any of our builds. Put on one zero, their energies agreed within 0.13 meV per atom in nine of ten, but about one magnetic run in fifty ended in another state."}}, "run_times": {"relaxation_and_ground_state": ["The learned potential PET-MAD, first guess at the structure, which DFT may not use (14 atoms): 11 s on 4 vCPUs (Intel Xeon).", "r²SCAN+rVV10 single point (14 atoms, 30 k-points, spin-polarised): 15 s on 4 vCPUs (Intel Xeon).", "r²SCAN+rVV10 single point (14 atoms, 144 k-points): 10 s on 16 vCPUs (Intel Xeon).", "r²SCAN+rVV10 relaxation (14 atoms, 30 k-points, 6 steps): 9 s on 16 vCPUs (Intel Xeon).", "r²SCAN+rVV10 single point with band energies, 2 runs (14 atoms, 30 k-points): 11 s (bands at 75 k-points) and 19 s (bands at 66 k-points) on 16 vCPUs (Intel Xeon).", "r²SCAN+rVV10 single point with band energies (14 atoms, 30 k-points, bands at 15 k-points): 17 s on 4 vCPUs (Intel Xeon).", "Together these used 16 vCPU-minutes."]}}